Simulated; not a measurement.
{"formula": "NbV2Se6", "space_group": "C2/m", "property": "one free layer's structure and bands, and the energy to peel it off the crystal", "method": {"name": "r²SCAN+rVV10", "program": "dft", "known_error": "Layers with moments or a Hubbard U are all but untested against measurement, and in our tests of r²SCAN+rVV10 on others its exfoliation energies lay within the wide scatter of measurements for three crystals and 35% under the one measurement for a fourth, and of gapless layers only graphene has been compared, whose work function it put 0.3 eV too low."}, "notes": ["The layer's values leave out spin–orbit coupling.", "The free layer keeps the order of spins that it has within the crystal, and no other was tried.", "r²SCAN can give a metal moments that the real one lacks, so the layer's may be false, and so may the bands that it has with them.", "The shortest contact between the crystal's layers is Se–Se.", "The layer was relaxed with about 14 Å of vacuum between its images, keeping its symmetry, and wasn't tested for distortions or unstable vibrations. Its cell is converged to about 0.3% by its stress, with any steps made between relaxations in fixed cells.", "The space group and the ground state are the bulk crystal's, as are the sizes of the errors in the later notes, though their warnings about the method hold for the layer too.", "The remaining notes are on the crystal's structure and ground state.", "Without a U, r²SCAN+rVV10 can turn an insulating sulfide or selenide with moments into a metal, as r²SCAN did GaV₄S₈ in our tests, though most such metals had no gap in HSE06 either.", "r²SCAN+rVV10 can give a metal moments that are too large, or that the real one lacks, and can choose the wrong order."], "caution": "Some of these results are doubtful; see the notes after them.", "values": {"exfoliation_energy_meV_per_Å2": 21.0, "exfoliation_energy_meV_per_atom": 72, "exfoliation_energy_from_a_better_stacking_meV_per_Å2": 23.0, "layer_band_gap_eV": 0.0, "layer_states_at_fermi_level_per_eV_per_atom": 0.46, "layer_work_function_eV": 5.41, "layer_magnetic_order": "ferromagnetic", "layer_net_moment_μB_per_formula_unit": 3.02, "layer_thickness_between_outermost_nuclei_Å": 3.17, "layer_strain_when_freed_percent": 0.0, "layer_spacing_in_the_crystal_Å": 6.33, "shortest_contact_between_layers_Å": 3.68}, "structure": {"free_layer": {"layer_group_in_its_standard_setting": "c2/m11", "cell": {"a": 3.486, "b": 9.092, "gamma": 101.05}, "columns": ["element", "x", "y", "height_Å", "moment_within_its_sphere_μB"], "atoms": [["Nb", 0.0, 0.0, 0.0, 0.19], ["V", 0.3278, 0.6556, -0.036, 1.45], ["V", 0.6722, 0.3444, 0.036, 1.45], ["Se", 0.5598, 0.1196, -1.585, -0.06], ["Se", 0.2214, 0.4428, -1.556, -0.12], ["Se", 0.8858, 0.7715, -1.554, -0.08], ["Se", 0.1142, 0.2285, 1.554, -0.08], ["Se", 0.7786, 0.5572, 1.556, -0.12], ["Se", 0.4402, 0.8804, 1.585, -0.06]], "relaxed_in": "r²SCAN+rVV10"}, "bulk_crystal": {"cell": {"a": 16.041, "b": 3.486, "c": 7.494, "beta": 109.87}, "sites": [["Nb", "2a", 0, 0, 0], ["V", "4i", 0.3269, 0, 0.6592], ["Se", "4i", 0.1694, 0, 0.0931], ["Se", "4i", 0.1664, 0, 0.5782], ["Se", "4i", 0.4966, 0, 0.7432]], "relaxed_in": "r²SCAN+rVV10", "starting_structure": "a calculated one from the Alexandria database"}}, "ground_state": {"method": "r²SCAN+rVV10", "program": "dft", "energy_above_hull_meV_per_atom": 37, "magnetic_order": "ferromagnetic", "kind_of_order_is_decided_in_this_method": false}, "notes_on_the_results": {"notes": ["By an estimate from runs of rigid layers, the crystal would gain 2.1 meV/Å² by sliding its layers to another stacking.", "The remaining notes are on the crystal's structure and ground state.", "The magnetic order is undecided, since the lowest states are too close to rank with confidence."]}, "run_times": {"this_property": ["r²SCAN+rVV10 single point, 10 runs (9 atoms, spin-polarised): from 25 s (96 k-points, cell with vacuum) to 86 s (1,056 k-points) on 16 vCPUs, summing to 11 min.", "r²SCAN+rVV10 relaxation in a fixed cell, 3 runs (9 atoms, 96 k-points, spin-polarised, cell with vacuum, 4 steps): 32 to 39 s each on 16 vCPUs (AMD EPYC), summing to 1.7 min.", "r²SCAN+rVV10 single point with band energies (9 atoms, 96 k-points, bands at 114 k-points, spin-polarised, cell with vacuum): 32 s on 16 vCPUs (AMD EPYC).", "Together these used 3.5 vCPU-hours."]}}